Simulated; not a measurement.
{"formula": "Ba6Zn5In", "space_group": "Cmmm", "property": "optical response and colour of a metal", "method": {"name": "r²SCAN", "program": "dft", "known_error": "In our tests on 21 metals, its reflectance near 633 nm missed the measured one by 4 percentage points in the median, but by 19 to 28 in copper, TiN and AuAl₂, and in an earlier test by 38 in VN."}, "notes": ["The spectrum is that of independent particles, without local fields or spin–orbit coupling. The free electrons' damping isn't calculated, but taken as 0.1 eV. The transitions between bands are smeared by 0.1 eV, and their lifetimes, which would smooth peaks and dips, are left out.", "A reflectance is a flat surface's at normal incidence, and the colour is that of its mirror reflection in daylight. They and ε are means over polarisations. The film is free-standing and has that mean ε, and the sunlight is AM1.5G. The sphere is far smaller than the wavelength, and a value for a range is a mean over photon energy. The dip is the lowest clear local minimum from 390 to 750 nm, and its place is only rough.", "The lowest plasmon is taken as the first energy at which ε₁ rises through zero with an ε₂ under 2, or under 5 if that zero is sharp. The strongest peak of energy loss can lie far higher."], "structure": {"cell": {"a": 5.795, "b": 17.41, "c": 8.283}, "sites": [["Ba", "4k", 0, 0, 0.2408], ["Ba", "8n", 0, 0.3308, 0.2481], ["Zn", "2b", 0.5, 0, 0], ["Zn", "4i", 0, 0.1669, 0], ["Zn", "4j", 0, 0.1598, 0.5], ["In", "2c", 0.5, 0, 0.5]], "relaxed_in": "r²SCAN", "starting_structure": "a calculated one from the Alexandria database"}, "values": {"unscreened_plasma_energy_of_free_electrons_eV": 3.64, "least_unscreened_plasma_energy_over_polarisations_eV": 3.29, "polarisation_of_plasmon_and_onset": "along a", "lowest_plasmon_eV": 3.58, "interband_onset_eV": null, "width_of_clear_window_above_plasmon_eV": 0.0, "reflectance_percent": {"450 nm": 66, "550 nm": 62, "633 nm": 57, "650 nm": 56}, "permittivity_at_633_nm": {"ε1": -5.4, "ε2": 14}, "dip_in_reflectance": {"wavelength_nm": 700, "reflectance_percent": 55}, "interband_ε2": {"0.5 eV": 51, "0.75 eV": 34, "1 eV": 27, "1.25 eV": 18, "1.5 eV": 13, "2 eV": 14, "3 eV": 3.5, "5 eV": 2.8}, "plasmonic_quality_−ε1/ε2_at_633_nm": 0.38, "colour_CIELAB": {"L*": 83, "a*": -3, "b*": -3, "C*": 4}, "sunlight_absorbed_by_an_opaque_piece_percent": 35, "daylight_through_a_10_nm_film_percent": 33, "width_of_hyperbolic_range_eV": 0.0, "absorption_of_a_small_sphere_in_water_um2_per_um3": {"400 to 700 nm": 36, "700 to 1350 nm": 7.7}, "mean_interband_ε2_from_800_to_2500_nm": 27}, "ground_state": {"method": "r²SCAN", "program": "dft", "energy_above_hull_meV_per_atom": 44, "magnetic_order": "none"}, "notes_on_the_results": {"notes": ["The free electrons' plasma energy is 3.64 eV (3.9 along a, 3.7 along b and 3.3 along c). The plasmon is given for light polarised along a, where the crystal conducts best. With the transitions between bands, the lowest plasmon lies at 3.58 eV, where that polarisation's ε₁ rises through zero and ε₂, with the free electrons' part, is 2.6. With such a loss a zero counts only if its width is under a fifth of its energy, and this one's width is 0.58 eV. By axis, the lowest plasmons are: 3.58 eV along a, 3.56 eV along b and 3.55 eV along c.", "Up to 8 eV, the mean ε₂ of the transitions between bands has a local peak of 7.3 at 4.2 eV. For light polarised along a, the ε₂ of the transitions between bands is already over 1 at 0.3 eV, the lowest energy that is looked at, so no onset is given. It is over 1 at the plasmon, so no clear window, in which it would stay under 1, opens there.", "Between 0.5 and 5 eV, a small sphere of it in water absorbs with its most prominent peak at 3.31 eV, where its cross-section for each volume is 120 μm² per μm³ and ε is −2.5 + 2.3i. By 5 eV that cross-section has risen further, to 168. The sphere's plasmon needs ε₁ near −3.5 and a small ε₂."]}, "run_times": {"this_property": ["r²SCAN single point with independent-particle optics (12 atoms, 144 k-points, 209 bands, k·p interpolation between the k-points): 2.7 min on 4 vCPUs (AMD EPYC)."]}}